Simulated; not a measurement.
{"formula": "C4H4KN3O5", "space_group": "P2_1/c", "property": "electric field gradients and quadrupole couplings", "method": {"name": "r²SCAN+rVV10", "program": "dft", "known_error": "In our tests on 74 crystals, 83 quadrupole couplings of various elements lay typically 10% from the measured ones, and within 25% four times in five, though small ones can be far off."}, "notes": ["The gradients are for atoms at rest. Vzz is the tensor's principal value of largest size. A coupling is the size of eQVzz/h, for the isotope's tabulated quadrupole moment Q (Stone, IAEA, INDC(NDS)-0833, 2021). A site's number counts its element's sites in the structure's order.", "Our tests had no ²H, and no ¹⁴N in a molecule. Where water or a CH₃, NH₃ or NH₄ group turns, a measured coupling is an average, and can be far smaller.", "The remaining notes are on the crystal's structure and ground state.", "The gap in r²SCAN+rVV10 is typically 20 to 30% too narrow, by our tests."], "caution": "Some of these results are doubtful; see the notes after them.", "values": {"sites": {"K": {"Vzz_1e21_V_per_m2": -1.34, "asymmetry": 0.93, "isotope": "39K", "quadrupole_coupling_size_MHz": 1.96, "highest_NQR_line_MHz": 1.11}, "C1": {"Vzz_1e21_V_per_m2": 3.4, "asymmetry": 0.17}, "C2": {"Vzz_1e21_V_per_m2": -1.45, "asymmetry": 0.55}, "C3": {"Vzz_1e21_V_per_m2": -1.97, "asymmetry": 0.16}, "C4": {"Vzz_1e21_V_per_m2": 3.24, "asymmetry": 0.52}, "O1": {"Vzz_1e21_V_per_m2": 10.3, "asymmetry": 0.99, "isotope": "17O", "quadrupole_coupling_size_MHz": 6.35, "highest_NQR_line_MHz": 1.68}, "O2": {"Vzz_1e21_V_per_m2": -12.3, "asymmetry": 0.55, "isotope": "17O", "quadrupole_coupling_size_MHz": 7.64, "highest_NQR_line_MHz": 2.18}, "O3": {"Vzz_1e21_V_per_m2": -14.1, "asymmetry": 0.82, "isotope": "17O", "quadrupole_coupling_size_MHz": 8.71, "highest_NQR_line_MHz": 2.37}, "O4": {"Vzz_1e21_V_per_m2": 11.4, "asymmetry": 0.19, "isotope": "17O", "quadrupole_coupling_size_MHz": 7.05, "highest_NQR_line_MHz": 2.1}, "O5": {"Vzz_1e21_V_per_m2": -14.8, "asymmetry": 0.2, "isotope": "17O", "quadrupole_coupling_size_MHz": 9.14, "highest_NQR_line_MHz": 2.72}, "N1": {"Vzz_1e21_V_per_m2": -9.0, "asymmetry": 0.23, "Vzz_axis": "at 65° to its shortest bond (to N)", "isotope": "14N", "quadrupole_coupling_size_MHz": 4.45, "highest_NQR_line_MHz": 3.59}, "N2": {"Vzz_1e21_V_per_m2": 4.7, "asymmetry": 0.13, "Vzz_axis": "at 80° to the line to its nearest atom, an H", "isotope": "14N", "quadrupole_coupling_size_MHz": 2.32, "highest_NQR_line_MHz": 1.82}, "N3": {"Vzz_1e21_V_per_m2": -8.93, "asymmetry": 0.63, "Vzz_axis": "at 49° to its shortest bond (to N)", "isotope": "14N", "quadrupole_coupling_size_MHz": 4.41, "highest_NQR_line_MHz": 4.0}, "H1": {"Vzz_1e21_V_per_m2": 0.8, "asymmetry": 0.58, "isotope": "2H", "quadrupole_coupling_size_MHz": 0.055, "highest_NQR_line_MHz": 0.049}, "H2": {"Vzz_1e21_V_per_m2": 3.85, "asymmetry": 0.11, "isotope": "2H", "quadrupole_coupling_size_MHz": 0.266, "highest_NQR_line_MHz": 0.207}, "H3": {"Vzz_1e21_V_per_m2": 3.62, "asymmetry": 0.13, "isotope": "2H", "quadrupole_coupling_size_MHz": 0.25, "highest_NQR_line_MHz": 0.195}, "H4": {"Vzz_1e21_V_per_m2": 1.72, "asymmetry": 0.2, "isotope": "2H", "quadrupole_coupling_size_MHz": 0.119, "highest_NQR_line_MHz": 0.095}}}, "structure": {"cell": {"a": 6.448, "b": 17.311, "c": 6.489, "beta": 94.77}, "sites": [["K", "4e", 0.1827, 0.0723, 0.1739], ["C", "4e", 0.028, 0.734, 0.6993], ["C", "4e", 0.2387, 0.7492, 0.2991], ["C", "4e", 0.3965, 0.7004, 0.8707], ["C", "4e", 0.416, 0.6154, 0.8799], ["O", "4e", 0.0207, 0.1636, 0.8315], ["O", "4e", 0.0869, 0.21, 0.3521], ["O", "4e", 0.2154, 0.5135, 0.3166], ["O", "4e", 0.2543, 0.5763, 0.8066], ["O", "4e", 0.4216, 0.086, 0.5463], ["N", "4e", 0.3118, 0.6763, 0.3301], ["N", "4e", 0.4455, 0.2464, 0.5596], ["N", "4e", 0.4974, 0.1797, 0.0837], ["H", "4e", 0.1286, 0.6144, 0.7463], ["H", "4e", 0.283, 0.0144, 0.7106], ["H", "4e", 0.2562, 0.5675, 0.3049], ["H", "4e", 0.298, 0.2311, 0.4836]], "relaxed_in": "r²SCAN+rVV10", "starting_structure": "a measured one from the Crystallography Open Database"}, "ground_state": {"method": "r²SCAN+rVV10", "program": "dft", "energy_above_hull_meV_per_atom": 163, "magnetic_order": "none"}, "notes_on_the_results": {"notes": ["By Löwdin's projections, N1's p orbital along the axis of Vzz holds 1.53 electrons, and the two across it 1.11 each on average; N2's p orbital along the axis of Vzz holds 1.08 electrons, and the two across it 1.36 each on average; N3's p orbital along the axis of Vzz holds 1.47 electrons, and the two across it 1.07 each on average. These counts move charge from anions to cations, so they compare only between sites with like neighbours, and to about 0.03 electron. In our tests such counts followed large changes of a gradient, but not always those of about 10%.", "Where the asymmetry is near 1, Vzz's sign and axis say little."]}, "run_times": {"this_property": ["r²SCAN+rVV10 single point with electric field gradients (68 atoms, 60 k-points): 36 s on 16 vCPUs (AMD EPYC).", "r²SCAN+rVV10 single point (68 atoms, 60 k-points): 52 s on 16 vCPUs (AMD EPYC).", "Together these used 23 vCPU-minutes."]}}